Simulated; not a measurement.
{"material": "amorphous Hf₀.₇Sn₀.₃O₂ on Si", "family": "amorphous insulators on silicon, germanium and other cubic channels", "design": {"channel": "Si", "host": "Hf", "guest": "Sn", "share": 0.3, "nitrogen": 0}, "what": "one cell of amorphous Hf₀.₇Sn₀.₃O₂", "formula": "Hf24Sn10O68", "method": "Quenched from the melt with the learned potential PET-MAD, which also gave the vibrations, and relaxed with its cell in r²SCAN (our DFT code). The gap with vibrations is from one snapshot, so its difference from the gap at rest is noisy. A gap is at Γ. It passes over one filled level for every 20 anions, and up to as many empty ones that are spread over fewer than ten atoms. The optical permittivity is from r²SCAN in VASP.", "check_against_measurements": {"summary": "This method failed its check, against internal photoemission from one group on 12 channels and photoemission from seven groups on silicon. Between channels, a change in the insulator's conduction edge over the channel's valence edge was 0.68 eV off (root mean square), where 0.5 was allowed and predicting no change gives 0.70. A change of insulator was 0.69 eV off for electrons, against 0.64, and 0.87 for holes, against 0.92. Without silica, both were about twice as far off as predicting no change. Against internal photoemission, the conduction edges of insulators other than silica lay 0.5 eV too low on silicon, on average, and 0.5 eV too high on germanium. Barriers for holes were 0.7 eV too high on average, and Al₂O₃'s and HfO₂'s on silicon 0.9 to 2.3 eV too high. Nine of the alloy channels weren't compared, SiGe among them. The channel's gap, which the barrier for electrons subtracts, is unchecked, as are the density, the permittivity and the bonds.", "properties": {}}, "caveats": ["By our own rule, a cell is partly crystallised if its cations' strongest Bragg peak is over half a perfect crystal's. Glassy ones have 0.15 to 0.4 of it, and some lie between.", "The hybrid's gaps of these glasses can miss those of real films by about 2 eV either way. Silica's is 9.9 eV against a measured 8.9 (Afanas'ev and Stesmans, 2000)."], "quench_ps": 14.4, "partly_crystallised": false, "density_g_cm3": 7.811, "optical_permittivity_zz": 3.981, "gap_ev": {"r2scan": 3.212, "hse06": 4.267, "dielectric_dependent_pbe0": 5.027, "dielectric_dependent_pbe0_with_vibrations": 4.603}, "cations": {"Hf": {"anions_around": 6.167, "median_bond_angstrom": 2.089}, "Sn": {"anions_around": 5.4, "median_bond_angstrom": 2.042}}, "largest_force_left_ev_angstrom": 0.042, "structure_from_learned_potential": {"lattice_angstrom": [[11.155, 0.0, 0.0], [0.0, 11.155, 0.0], [0.0, 0.0, 11.155]], "sites_fractional": [["O", 0.9587, 0.7947, 0.3289], ["O", 0.3841, 0.6693, 0.2537], ["O", 0.0885, 0.0959, 0.0128], ["O", 0.993, 0.8797, 0.0323], ["Hf", 0.0274, 0.1541, 0.6436], ["Sn", 0.2748, 0.3165, 0.6226], ["O", 0.849, 0.0951, 0.6092], ["Hf", 0.3272, 0.3571, 0.9006], ["O", 0.5771, 0.7967, 0.2557], ["O", 0.0306, 0.1039, 0.4573], ["Hf", 0.6546, 0.091, 0.2264], ["O", 0.4097, 0.2741, 0.7404], ["Sn", 0.8807, 0.6584, 0.9435], ["O", 0.2137, 0.4342, 0.0173], ["O", 0.3627, 0.9403, 0.3502], ["Hf", 0.7978, 0.4837, 0.5253], ["Hf", 0.9335, 0.9632, 0.3951], ["Hf", 0.1769, 0.0573, 0.8591], ["O", 0.9766, 0.0395, 0.2246], ["Hf", 0.3859, 0.7807, 0.8484], ["O", 0.3098, 0.4588, 0.2253], ["Sn", 0.15, 0.7955, 0.036], ["O", 0.8851, 0.2232, 0.008], ["Hf", 0.5997, 0.4656, 0.9495], ["O", 0.0396, 0.2883, 0.1989], ["O", 0.7567, 0.9645, 0.1267], ["O", 0.9518, 0.4967, 0.1849], ["O", 0.7335, 0.5578, 0.3216], ["O", 0.9137, 0.8633, 0.5549], ["O", 0.4862, 0.3165, 0.9884], ["O", 0.1503, 0.8755, 0.5245], ["O", 0.8817, 0.3116, 0.4426], ["O", 0.1068, 0.3021, 0.5606], ["Hf", 0.4101, 0.8458, 0.2022], ["O", 0.4962, 0.9569, 0.0871], ["O", 0.2372, 0.8973, 0.9012], ["O", 0.6257, 0.1485, 0.6371], ["O", 0.6791, 0.3234, 0.8399], ["O", 0.976, 0.2481, 0.7803], ["O", 0.5416, 0.5485, 0.1128], ["Sn", 0.1452, 0.0751, 0.1815], ["Hf", 0.4851, 0.5776, 0.5875], ["Hf", 0.3513, 0.5736, 0.0895], ["Hf", 0.4648, 0.143, 0.0259], ["O", 0.1702, 0.6374, 0.1299], ["O", 0.7513, 0.2361, 0.2493], ["O", 0.9238, 0.5899, 0.4422], ["Sn", 0.5735, 0.6206, 0.2749], ["O", 0.0576, 0.6285, 0.6511], ["Hf", 0.906, 0.0302, 0.0375], ["Sn", 0.1285, 0.4558, 0.1794], ["O", 0.7136, 0.5942, 0.8779], ["O", 0.208, 0.4048, 0.7708], ["O", 0.843, 0.7689, 0.7971], ["O", 0.8227, 0.6962, 0.1043], ["O", 0.424, 0.0318, 0.5411], ["O", 0.5797, 0.8051, 0.8957], ["O", 0.497, 0.5306, 0.4086], ["Hf", 0.119, 0.5658, 0.7971], ["Hf", 0.8569, 0.3305, 0.1443], ["O", 0.2263, 0.9162, 0.1555], ["O", 0.7994, 0.9946, 0.8873], ["O", 0.8445, 0.4343, 0.683], ["Hf", 0.2989, 0.5511, 0.3889], ["O", 0.521, 0.0484, 0.8645], ["O", 0.3242, 0.4868, 0.5647], ["O", 0.5851, 0.1398, 0.3944], ["O", 0.4929, 0.7008, 0.7206], ["Hf", 0.8588, 0.3542, 0.8502], ["Sn", 0.8815, 0.6439, 0.2657], ["O", 0.3873, 0.7122, 0.5068], ["O", 0.7578, 0.4235, 0.0323], ["O", 0.4168, 0.5194, 0.928], ["O", 0.642, 0.1352, 0.0465], ["O", 0.5366, 0.4769, 0.7327], ["O", 0.7761, 0.0326, 0.3736], ["Sn", 0.5809, 0.3118, 0.692], ["O", 0.6705, 0.8973, 0.6821], ["O", 0.2984, 0.1749, 0.9462], ["Hf", 0.4022, 0.129, 0.3827], ["O", 0.6638, 0.3507, 0.5316], ["Sn", 0.6446, 0.9528, 0.9745], ["O", 0.1725, 0.6688, 0.3999], ["O", 0.2043, 0.1452, 0.7024], ["O", 0.141, 0.4344, 0.3642], ["O", 0.0585, 0.6937, 0.9165], ["O", 0.6781, 0.6163, 0.5892], ["Hf", 0.7402, 0.1846, 0.4828], ["Hf", 0.6697, 0.7162, 0.7477], ["Sn", 0.5242, 0.0088, 0.689], ["Hf", 0.0566, 0.2765, 0.3885], ["O", 0.4637, 0.1489, 0.2068], ["Hf", 0.3227, 0.8741, 0.5225], ["O", 0.9597, 0.4985, 0.8929], ["O", 0.2652, 0.6629, 0.8094], ["O", 0.022, 0.0065, 0.7642], ["O", 0.3764, 0.8999, 0.7084], ["O", 0.3615, 0.266, 0.4788], ["Hf", 0.0431, 0.7237, 0.5037], ["O", 0.3547, 0.7527, 0.0357], ["Hf", 0.8561, 0.9361, 0.7136], ["O", 0.2214, 0.1658, 0.309]]}, "structure_after_r2scan": {"lattice_angstrom": [[11.273, -0.075, 0.002], [-0.075, 11.367, 0.138], [0.002, 0.138, 10.883]], "sites_fractional": [["O", 0.9603, 0.7996, 0.3345], ["O", 0.3834, 0.6603, 0.2526], ["O", 0.0917, 0.1105, 0.0135], ["O", 0.0146, 0.9027, 0.0443], ["Hf", 0.0212, 0.1566, 0.6309], ["Sn", 0.2707, 0.32, 0.6158], ["O", 0.8546, 0.0695, 0.5859], ["Hf", 0.3203, 0.3497, 0.9007], ["O", 0.5809, 0.7842, 0.2672], ["O", 0.0572, 0.0778, 0.4616], ["Hf", 0.652, 0.0899, 0.2267], ["O", 0.4087, 0.2811, 0.7318], ["Sn", 0.8649, 0.6471, 0.944], ["O", 0.1922, 0.4415, 0.9947], ["O", 0.369, 0.9481, 0.3504], ["Hf", 0.7758, 0.5138, 0.5337], ["Hf", 0.9279, 0.9626, 0.4091], ["Hf", 0.1735, 0.0586, 0.8601], ["O", 0.9775, 0.0492, 0.2333], ["Hf", 0.3915, 0.7906, 0.8596], ["O", 0.3056, 0.4587, 0.1999], ["Sn", 0.1453, 0.789, 0.0239], ["O", 0.8811, 0.2274, 0.0096], ["Hf", 0.5924, 0.4599, 0.9444], ["O", 0.0305, 0.2998, 0.1897], ["O", 0.7637, 0.9725, 0.129], ["O", 0.9478, 0.5063, 0.1879], ["O", 0.7331, 0.5629, 0.3261], ["O", 0.9253, 0.849, 0.5665], ["O", 0.4839, 0.3113, 0.9831], ["O", 0.1648, 0.8559, 0.5393], ["O", 0.9081, 0.2578, 0.4359], ["O", 0.1095, 0.2954, 0.5466], ["Hf", 0.4212, 0.8391, 0.2132], ["O", 0.5143, 0.9632, 0.1102], ["O", 0.2403, 0.9003, 0.8992], ["O", 0.6367, 0.1541, 0.6403], ["O", 0.6741, 0.324, 0.8358], ["O", 0.936, 0.2487, 0.7507], ["O", 0.5374, 0.5452, 0.106], ["Sn", 0.1435, 0.0363, 0.1762], ["Hf", 0.4735, 0.5856, 0.5872], ["Hf", 0.3474, 0.5849, 0.0714], ["Hf", 0.4674, 0.1433, 0.022], ["O", 0.1706, 0.6392, 0.1253], ["O", 0.7465, 0.2386, 0.2553], ["O", 0.9188, 0.5956, 0.4549], ["Sn", 0.5719, 0.6116, 0.2704], ["O", 0.0843, 0.6244, 0.6695], ["Hf", 0.9088, 0.0429, 0.0378], ["Sn", 0.1212, 0.4589, 0.1682], ["O", 0.7001, 0.5984, 0.8799], ["O", 0.2085, 0.4076, 0.7658], ["O", 0.8303, 0.7676, 0.7999], ["O", 0.823, 0.7046, 0.1059], ["O", 0.4174, 0.05, 0.5482], ["O", 0.58, 0.8175, 0.8983], ["O", 0.4944, 0.5263, 0.4112], ["Hf", 0.1209, 0.5575, 0.8286], ["Hf", 0.8531, 0.3345, 0.1483], ["O", 0.2333, 0.8909, 0.1565], ["O", 0.8042, 0.9943, 0.8886], ["O", 0.8308, 0.4658, 0.6924], ["Hf", 0.2938, 0.5365, 0.3756], ["O", 0.5198, 0.0444, 0.8657], ["O", 0.3211, 0.4898, 0.5609], ["O", 0.5825, 0.1373, 0.3962], ["O", 0.4788, 0.6872, 0.7437], ["Hf", 0.8489, 0.357, 0.8461], ["Sn", 0.8832, 0.6508, 0.2709], ["O", 0.4013, 0.729, 0.5085], ["O", 0.7541, 0.4241, 0.03], ["O", 0.4129, 0.5037, 0.9206], ["O", 0.645, 0.1375, 0.0411], ["O", 0.5441, 0.4763, 0.7212], ["O", 0.7714, 0.0287, 0.3686], ["Sn", 0.5813, 0.3144, 0.6804], ["O", 0.6707, 0.9028, 0.6786], ["O", 0.3016, 0.1696, 0.9441], ["Hf", 0.4014, 0.1345, 0.3767], ["O", 0.6841, 0.3528, 0.5249], ["Sn", 0.6496, 0.9594, 0.9791], ["O", 0.172, 0.651, 0.4024], ["O", 0.1937, 0.1583, 0.7087], ["O", 0.1472, 0.42, 0.3515], ["O", 0.0346, 0.6986, 0.9171], ["O", 0.6625, 0.6395, 0.5857], ["Hf", 0.7471, 0.1828, 0.4719], ["Hf", 0.6569, 0.7278, 0.752], ["Sn", 0.5316, 0.0165, 0.6853], ["Hf", 0.0769, 0.2498, 0.3686], ["O", 0.4667, 0.1587, 0.2031], ["Hf", 0.3312, 0.8819, 0.5264], ["O", 0.9563, 0.4945, 0.9017], ["O", 0.2569, 0.6668, 0.8894], ["O", 0.0184, 0.0133, 0.7674], ["O", 0.3925, 0.899, 0.7079], ["O", 0.3481, 0.2735, 0.4608], ["Hf", 0.0549, 0.7149, 0.5159], ["O", 0.3928, 0.7618, 0.0449], ["Hf", 0.8603, 0.9312, 0.7151], ["O", 0.2208, 0.1494, 0.2855]]}, "run_times": ["r²SCAN and HSE06 on the channel's crystal in our DFT code (8 atoms): 26 s on 16 vCPUs (Intel Xeon).", "melt, quench and vibrations of the glass with PET-MAD, 6 runs (102 atoms): 1,607 to 2,035 s each on 4 vCPUs (AMD EPYC).", "r²SCAN relaxation of the glass in our DFT code, 6 runs (102 atoms): 215 to 489 s each on 16 vCPUs (AMD EPYC, Intel Xeon).", "levels of the glass in our DFT code, once with HSE06 and twice with dielectric-dependent PBE0, 6 runs (102 atoms): 404 to 1,233 s each on 16 vCPUs (AMD EPYC, Intel Xeon).", "melt and quench of the insulator on the channel with PET-MAD, 10 runs (215 atoms): 944 to 1,228 s each on 16 vCPUs (AMD EPYC).", "r²SCAN relaxation of the stack in our DFT code, 10 runs (215 atoms): 162 to 614 s each on 16 vCPUs (AMD EPYC, Intel Xeon)."]}